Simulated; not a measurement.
{"formula": "BaWO4", "space_group": "I4_1/a", "property": "point defect", "of": {"defect": "Sm on Ba's site"}, "method": {"name": "r²SCAN supercell at one k-point, searched from several starting structures in PBEsol, relaxed in VASP, given its energies by single points in our DFT code, corrected for its size, and set against HSE06's band edges, with the 4f electrons of Sm held in the core, as many as Sm³⁺ has", "program": "VASP 6.6.1 for the supercells' structures, with our DFT code for their energies, our DFT code for the band edges and the permittivity, and pydefect 0.10.1 for the correction", "known_error": "This sort of defect wasn't checked systematically, but donors' levels deeper than 0.1 eV were 0.4 eV from measured ones on average, and anion vacancies' 0.6 eV; any level at which the 4f shell of Sm gains or loses an electron is missing, and so is any charge that needs one; formation energies were 0.5 eV off for Schottky and Frenkel pairs, nearly all in halides, and a like calculation of neutral oxygen vacancies was 0.8 eV off. All those tests but the oxygen vacancies' had VASP's energies for the supercells, and not our DFT code's. The cells weren't relaxed again in our DFT code, which would usually change the energies only slightly. A capture's relaxation and emission peak are more sensitive to that."}, "notes": ["Charges from +1 to −1 were calculated, in a supercell of 60 atoms whose images lie 10.9 Å apart. There, at one mean-value k-point, away from Γ, VASP relaxed nine defect structures with PBEsol, and then, with r²SCAN, the best at each charge that the defect held. A relaxation stops, often at its first step in the second functional, once it is predicted to gain under 4 meV more in the first or 8 meV in the second, and that gain is counted. One that runs out of steps may have up to 50 meV left. The size correction (after Kumagai and Oba) uses a static permittivity of 7.6 to 9.2 by axis.", "Places off the site weren't searched at a charge of +1, and so small an ion may lie lower at one. Only the nearest neighbours are listed, so longer bonds may be left out. In such a compound of W, HSE06's gap may be too wide as well as too narrow, and the levels' depths err with it. The edges' error also passes into the formation energies of charged states, and of those with a shallow or localised carrier.", "The remaining notes are on the crystal's structure and ground state.", "In a wide-gap oxide of Ti, V, Nb, Ta, Mo or W, the gap in r²SCAN is typically 0 to 15% below the measured edge of absorption, by our tests."], "caution": "Some of these results are doubtful; see the notes after them.", "structure": {"origin_choice": 2, "cell": {"a": 5.643, "c": 12.684}, "sites": [["Ba", "4a", 0, 0.25, 0.125], ["W", "4b", 0, 0.25, 0.625], ["O", "16f", 0.125, 0.0196, 0.7036]], "relaxed_in": "r²SCAN", "starting_structure": "a calculated one from the Materials Project"}, "values": {"host_band_gap_eV": 6.32, "stable_charges": [1, 0], "further_charges_may_be_stable": true, "transition_levels": [{"charges": "+1/0", "above_valence_band_eV": 4.88, "below_conduction_band_eV": 1.44, "kind": "electron localised at the defect"}], "formation_energy_with_fermi_level_at_valence_band_top_eV": {"+1": -3.74, "0": 1.14}, "formation_energy_with_fermi_level_in_mid_gap_eV": -0.59, "growth_for_these_energies": {"favours_the_defect": "most", "chemical_potentials_from_elements_at_0_K_eV": {"Sm": -5.02, "Ba": -4.32}, "in_equilibrium_with": ["elemental W", "solid Sm₂W₂O₉ (structure by analogy)", "solid Sm₂WO₆ from the Materials Project"]}, "unpaired_electrons_outside_4f_shells": {"+1": 0, "0": 1}, "capture_of_a_carrier": {"charge_before": 0, "captures": "hole", "zero_phonon_line_eV": 4.88, "relaxation_energy_eV": 1.2, "mean_phonon_energy_meV": 73, "huang_rhys_factor": 16.6, "classical_barrier_to_nonradiative_capture_eV": 2.82, "emission_peak_if_radiative_eV": 3.68, "emission_width_at_300_K_eV": 0.74}}, "ground_state": {"method": "r²SCAN", "program": "our DFT code", "energy_above_hull_meV_per_atom": 0, "magnetic_order": "none"}, "notes_on_the_results": {"notes": ["Aligned by the mean electrostatic potential, HSE06's valence-band top lies 0.71 eV below r²SCAN's, and its conduction-band bottom 0.42 eV above r²SCAN's, whose gap is 5.19 eV with the supercell's settings. These values leave out spin–orbit coupling, which narrows the ground state's gap by 0.05 eV. Unless it is said below, a deep level stays put while those edges move, so its depth changes by that edge's shift.", "The formation energies and levels are from single points in our DFT code with r²SCAN, at the same k-point, on the structures that VASP relaxed: the perfect cell's and the defect's at charges of +1, 0 and −1, and also as the trapped electron distorts it. The elements' energies are our DFT code's too, as the chemical potentials are. The structures, the spins, the orbitals that decide which states count and the relaxation that follows a capture are VASP's. So are r²SCAN's own gap and band edges above, and the energy by which the perfect crystal traps a carrier, which therefore compares only roughly with the energies here. Our DFT code holds the 4f electrons of Sm in the core too, with an f projector that was set by agreement with VASP.", "At the level (+1/0) the electron is localised on a single W (one with 4 O neighbours). Its energy is taken from the orbital that it fills, in the distorted cell with that orbital empty, since r²SCAN would spread it out, and moves with the conduction-band bottom from r²SCAN to HSE06. It isn't known whether the defect can turn negative, since no starting structure put a second electron into the first one's distortion.", "At a charge of +1, it has 8 O at 2.47 to 2.51 Å, where Ba had 8 O at 2.75 to 2.79 Å. At a charge of 0 the defect has the localised electron. 68% of its orbital is on one W, with 20% in all on three O nearby. The W's 4 bonds to O, of 1.78 to 1.82 Å, lengthen by between 0.05 and 0.08 Å.", "At a charge of 0 the defect can capture a hole from the valence-band top, which frees 4.88 eV. The atoms then move, by 3.0 amu^½ Å in mass-weighted distance, and give 1.20 eV to phonons, so the emission peaks at 3.68 eV. Of that relaxation, 0.31 eV is the correction for the cell's size, mostly for the ions' polarisation beyond it. The motion and its forces are only those within the cell. By the forces that set off that motion, the phonons' mean energy is 73 meV, and so the Huang–Rhys factor is 17. That makes the band 0.69 eV wide at half its height in the cold, and 0.74 eV at 300 K. The two states' parabolas cross 2.8 eV up, which is the classical barrier to capture without light. Any error in HSE06's gap passes into these energies. Stiff modes rule the phonons' mean energy, so the Huang–Rhys factor is a lower bound. This isn't the light of a transition within Sm's own d or f shells, which wasn't calculated. The hole is taken from its band's edge, though by this method it first traps itself in this crystal, by 0.60 eV, which would lower the zero-phonon line by as much. In our tests in GaN, this method's emission peaks were 0.15 to 0.9 eV too low.", "The 4f electrons of Sm are held in the core, so any band edge, level or trapping that they would bring is left out. At a charge of −1 the extra electrons spread widely from each of the search's usual starting structures that settled in PBEsol, whose conduction band lies too low. A DX centre isn't ruled out.", "By this method an electron also traps itself in the perfect crystal, by 1.01 eV, so no more than the rest of its depth binds it to the defect.", "O₂ is taken as no richer than at 1000 K and 1 bar, and all else is at 0 K. With the Fermi level less than 3.74 eV above the valence-band top its energy is below zero, so it would form until it had pushed the Fermi level back."]}, "run_times": {"this_property": ["Our DFT code, r²SCAN single point, 2 runs: 6 s (12 atoms, 4×4×4 k-mesh) and 27 s (60 atoms, 1 k-point) on 4 vCPUs.", "Our DFT code, r²SCAN single point, 4 runs (60 atoms, 1 k-point): from 11 s (charged cell) to 24 s (spin-polarised, charged cell) on 16 vCPUs (Intel Xeon), summing to 69 s.", "Our DFT code, HSE06 single point with band energies (12 atoms, 32 k-points, bands at 3 k-points): 44 s on 16 vCPUs (AMD EPYC).", "Our DFT code, r²SCAN single point with band energies, 2 runs (12 atoms, 5×5×5 k-mesh): 7 s (bands at 4 k-points) and 10 s (bands at 15 k-points) on 4 vCPUs.", "Our DFT code, r²SCAN DFPT Γ-point phonons, permittivity and Born charges with their ground state (12 atoms, 4×4×4 k-mesh, further k-points of its own for the field's response): 21 s on 16 vCPUs (AMD EPYC).", "pydefect, finite-size charge corrections, 17 runs: 2 to 4 s each on 4 vCPUs (AMD EPYC), summing to 45 s.", "Its runs, timed or not, include those on the perfect crystal, and any on an element, but not those behind its hull of competing phases."]}}